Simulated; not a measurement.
{"formula": "Fe2Ge", "space_group": "Pnma", "property": "orbital make-up of the electronic states", "method": {"name": "r²SCAN, with Löwdin's projections of the states", "program": "our DFT code", "known_error": "In our tests on 61 crystals, our DFT code and VASP agreed within 0.05 eV on a centre and 1 point on a share nine times in ten, but another choice of orbitals often changes a share by 10 to 60% of itself, and typically moves a centre by 0.1 eV, or by 0.3 for an early metal's d and 0.7 for a metal's p."}, "notes": ["Our DFT code projects the states on free atoms' orbitals, made orthogonal by Löwdin's method, and our own script averages over energy, so counts and shares are approximate.", "A shell's centre is the mean energy of the middle 80% of its filled states, over all its element's atoms, and its marks are the means around their 10% and 90% points. Its count includes its share of the bonds, so a formally empty shell has one too.", "Energies are from the Fermi level, and states are counted down to −12 eV, or −17 for Ge 4s and Ge 4p. A shell may have gaps between its marks, so its centre is a mean and needn't be a level. Weight in a distant band can pull a mark far out, and the centre too.", "Densities of states are of both spins, and are converged to about 5%, except beside narrow peaks and in dips. Those at the Fermi level are averaged over about 0.1 eV, so beside a steep edge they take in its tail.", "The rest of the states lies in shells that aren't named, such as most elements' outer s, or in no orbital, as between the atoms. Most metals' empty p shells aren't projected on, so their neighbours' counts and shares take in part of that weight.", "The remaining notes are on the crystal's structure and ground state.", "r²SCAN puts the magnetic metals Cr, Fe and Co too low in energy beside many of their compounds, so one that has been made can seem unstable, most of all where that element is among its competing phases.", "r²SCAN can give a metal moments that are too large, or that the real one lacks, and can choose the wrong order."], "caution": "The crystal's structure or ground state is in some doubt; see the notes after the results.", "structure": {"cell": {"a": 6.119, "b": 3.077, "c": 8.095}, "sites": [["Fe", "4c", 0.1064, 0.25, 0.2277], ["Fe", "4c", 0.1125, 0.25, 0.5911], ["Ge", "4c", 0.1749, 0.25, 0.9072]], "relaxed_in": "r²SCAN", "starting_structure": "a calculated one from the Alexandria database"}, "values": {"filled_shells": {"Fe 3d": {"electrons_per_atom": 6.8, "centre_eV": -2.86, "lower_mark_eV": -4.9, "upper_mark_eV": -1.1}, "Ge 4s": {"electrons_per_atom": 1.5, "centre_eV": -9.62, "lower_mark_eV": -12.1, "upper_mark_eV": -3.6}, "Ge 4p": {"electrons_per_atom": 3.1, "centre_eV": -4.5, "lower_mark_eV": -7.9, "upper_mark_eV": -1.4}}, "states_at_the_fermi_level_per_eV_per_atom": 0.65, "mean_states_per_eV_per_atom_in_ranges_from_the_fermi_level": {"−1.5 to 0 eV": 0.6, "−0.3 to 0 eV": 0.58, "0 to 0.3 eV": 0.73, "0 to 1.5 eV": 0.7}, "shares_at_the_fermi_level_percent": {"Fe 3d": 75, "Ge 4p": 14, "Ge 4s": 3, "the rest": 8}, "states_at_the_fermi_level_per_eV_per_atom_of_its_element": {"Fe 3d": 0.73, "Ge 4s": 0.052, "Ge 4p": 0.28}}, "ground_state": {"method": "r²SCAN", "program": "our DFT code", "energy_above_hull_meV_per_atom": 87, "magnetic_order": "ferromagnetic"}, "notes_on_the_results": {"notes": ["Within 1.5 eV of the Fermi level the density of states, per eV and atom and averaged over about 0.1 eV, is highest (1.17) at the lower end of that range. Within 1.5 eV of the Fermi level it is lowest (0.40) at −0.60 eV.", "The remaining notes are on the crystal's structure and ground state.", "The crystal's relaxation moved far from the starting structure."]}, "run_times": {"this_property": ["Our DFT code, r²SCAN single point with density of states (12 atoms, 360 k-points, 1,848-point k-mesh for the density of states, spin-polarised): 3.0 min on 16 vCPUs (Intel Xeon)."]}}